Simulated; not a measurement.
{"formula": "AuO", "space_group": "P2_1/c", "property": "spin–orbit splittings at the band edges", "method": {"name": "r²SCAN with spin–orbit coupling", "program": "dft", "known_error": "In our tests on 11 semiconductors with no atom heavier than tellurium, r²SCAN's split-off energies were typically 5% under the measured ones (in Carrier and Wei, arXiv:cond-mat/0403409), while its gaps are usually too narrow, and its spin splittings have had only one test against measurement (Sakano et al., arXiv:1205.3005)."}, "notes": ["The bands, and so the gap, were made self-consistent with spin–orbit coupling, with no atom moved.", "The crystal has an inversion, which with time reversal keeps every level twofold, so no band's spins are split.", "Coordinates of k are in the reciprocal axes of the conventional cell."], "caution": "The crystal's structure or ground state is in some doubt; see the notes after the results.", "values": {"r²SCAN_gap_without_the_coupling_eV": 0.3, "r²SCAN_gap_with_the_coupling_eV": 0.3, "valence_top_at": "Γ", "conduction_bottom_at": "near k = (0.23, 0.1, −0.3)", "valence_spin_splitting_meV": 0, "valence_spin_splitting_coefficient_α_eV_Å": 0, "conduction_spin_splitting_meV": 0, "conduction_spin_splitting_coefficient_α_eV_Å": 0}, "structure": {"cell": {"a": 5.898, "b": 3.783, "c": 5.64, "beta": 110.34}, "sites": [["Au", "2a", 0, 0, 0], ["Au", "2d", 0.5, 0, 0.5], ["O", "4e", 0.1942, 0.2269, 0.809]], "relaxed_in": "r²SCAN", "starting_structure": "a calculated one from the Open Quantum Materials Database"}, "ground_state": {"method": "r²SCAN", "program": "dft", "energy_above_hull_meV_per_atom": 11, "magnetic_order": "none"}, "notes_on_the_results": {"notes": ["Without the coupling, neither edge is a threefold level that lies clear of the other bands, so no split-off energy is given.", "The remaining notes are on the crystal's structure and ground state.", "Another structure of this formula, one from OQMD in space group C2/c, lies 7 meV per atom below the crystal.", "In r²SCAN, a gap as narrow as this crystal's is often half the real one, or less."]}, "run_times": {"this_property": ["r²SCAN+SOC single point with band energies (8 atoms, 120 k-points, with a search for the band edges over many further k-points): 9 s on 16 vCPUs (AMD EPYC)."]}}